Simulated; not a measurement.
{"formula": "Tl2GaNp3O12", "space_group": "P-1", "property": "electric field gradients and quadrupole couplings", "method": {"name": "r²SCAN+U (U = 1 eV on Np)", "program": "dft", "known_error": "In our tests on 74 crystals, none a known magnet or with a U, 83 quadrupole couplings lay typically 10% from the measured ones, but small ones can be far off, and in four salts with nearly degenerate d orbitals Fe's Mössbauer splittings were mostly 1.6 to 3 times too large."}, "notes": ["The gradients are for atoms at rest. Vzz is the tensor's principal value of largest size. A coupling is the size of eQVzz/h, for the isotope's tabulated quadrupole moment Q (Stone, IAEA, INDC(NDS)-0833, 2021). A site's number counts its element's sites in the structure's order.", "Spin–orbit coupling is left out, which can move the gradients at and beside Tl and Np. In our tests it moved some heavy elements' by next to nothing, and Bi's in Bi₂Se₃ by over half.", "We haven't compared a gradient at Tl with measurement, so the known error doesn't cover it.", "The gradients are those of the magnetic state, whose order, uneven filling of the orbitals or slight distortion can give a site a gradient or an asymmetry that the structure's symmetry forbids. Where it makes a site's atoms differ, the largest is given. An NQR line leaves out the hyperfine field of that order, which would split it.", "The remaining notes are on the crystal's structure and ground state.", "The ground state's moments on neptunium are the spins alone, without the orbital moments that spin–orbit coupling brings. The real moments on neptunium, and their order, may be quite different, or they may vanish.", "With spin–orbit coupling a gap in r²SCAN+U is usually too narrow, so it needn't be nearer the real one than the gap without.", "r²SCAN+U can choose the wrong magnetic order, or give one to a crystal that really has none.", "With a U, an order of the f orbitals can distort a crystal far more than it really does."], "caution": "Some of these results are doubtful; see the notes after them.", "structure": {"cell": {"a": 7.393, "b": 7.396, "c": 7.408, "alpha": 64.59, "beta": 64.54, "gamma": 64.26}, "sites": [["Tl", "2i", 0.4907, 0.683, 0.6943], ["Ga", "1a", 0, 0, 0], ["Np", "1b", 0, 0, 0.5], ["Np", "1c", 0, 0.5, 0], ["Np", "1d", 0.5, 0, 0], ["O", "2i", 0.0575, 0.7007, 0.0502], ["O", "2i", 0.0623, 0.0526, 0.6932], ["O", "2i", 0.0731, 0.705, 0.656], ["O", "2i", 0.299, 0.9366, 0.9453], ["O", "2i", 0.3091, 0.3383, 0.9383], ["O", "2i", 0.3342, 0.9491, 0.3055]], "relaxed_in": "r²SCAN+U (U = 1 eV on Np)", "starting_structure": "a calculated one from the Alexandria database"}, "values": {"sites": {"Tl": {"Vzz_1e21_V_per_m2": -7.04, "asymmetry": 0.64}, "Ga": {"Vzz_1e21_V_per_m2": 4.11, "asymmetry": 0.62, "Vzz_axis": "towards a neighbouring O", "isotope": "69Ga", "quadrupole_coupling_size_MHz": 17.0, "highest_NQR_line_MHz": 9.02}, "Np1": {"Vzz_1e21_V_per_m2": null}, "Np2": {"Vzz_1e21_V_per_m2": null}, "Np3": {"Vzz_1e21_V_per_m2": null}, "O1": {"Vzz_1e21_V_per_m2": 6.02, "asymmetry": 0.41, "isotope": "17O", "quadrupole_coupling_size_MHz": 3.73, "highest_NQR_line_MHz": 1.08}, "O2": {"Vzz_1e21_V_per_m2": 6.13, "asymmetry": 0.45, "isotope": "17O", "quadrupole_coupling_size_MHz": 3.79, "highest_NQR_line_MHz": 1.1}, "O3": {"Vzz_1e21_V_per_m2": 4.64, "asymmetry": 0.59, "isotope": "17O", "quadrupole_coupling_size_MHz": 2.87, "highest_NQR_line_MHz": 0.813}, "O4": {"Vzz_1e21_V_per_m2": 5.73, "asymmetry": 0.71, "isotope": "17O", "quadrupole_coupling_size_MHz": 3.55, "highest_NQR_line_MHz": 0.985}, "O5": {"Vzz_1e21_V_per_m2": 3.36, "asymmetry": 0.95, "isotope": "17O", "quadrupole_coupling_size_MHz": 2.08, "highest_NQR_line_MHz": 0.554}, "O6": {"Vzz_1e21_V_per_m2": 3.73, "asymmetry": 0.47, "isotope": "17O", "quadrupole_coupling_size_MHz": 2.31, "highest_NQR_line_MHz": 0.666}}}, "ground_state": {"method": "r²SCAN+U", "program": "dft", "energy_above_hull_meV_per_atom": 95, "magnetic_order": "ferrimagnetic"}, "notes_on_the_results": {"notes": ["In 10²¹ V/m², Vzz comes out as −44.2 (asymmetry 0.37) at Np1, +27.2 (asymmetry 0.77) at Np2 and −7.19 (asymmetry 0.76) at Np3. That isn't given as a value, since the f shell may be partly filled, and this calculation can't be relied on for which of its orbitals are filled.", "By Löwdin's projections, Ga's p orbital along the axis of Vzz holds 0.42 electrons, and the two across it 0.43 each on average. These counts move charge from anions to cations, so they compare only between sites with like neighbours, and to about 0.03 electron. In our tests an imbalance of under 0.2 electron followed the gradient poorly.", "Where the asymmetry is near 1, Vzz's sign and axis say little.", "The remaining notes are on the crystal's structure and ground state.", "The crystal's relaxation began in space group R-3m with 18 atoms in the primitive cell, and didn't keep that symmetry.", "The electrons with a U may settle in several states, and this is the lowest that a search found in this cell."]}, "run_times": {"this_property": ["r²SCAN+U single point with electric field gradients (18 atoms, 144 k-points, spin-polarised): 2.5 min on 16 vCPUs (Intel Xeon).", "r²SCAN+U single point (18 atoms, 144 k-points, spin-polarised): 2.2 min on 16 vCPUs (Intel Xeon).", "Together these used 76 vCPU-minutes."]}}